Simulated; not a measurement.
{"formula": "Rb2RhAgH6", "space_group": "P-3m1", "property": "spin–orbit splittings at the band edges", "method": {"name": "r²SCAN with spin–orbit coupling", "program": "dft", "known_error": "In our tests on 11 semiconductors with no atom heavier than tellurium, r²SCAN's split-off energies were typically 5% under the measured ones (in Carrier and Wei, arXiv:cond-mat/0403409), while its gaps are usually too narrow, and its spin splittings have had only one test against measurement (Sakano et al., arXiv:1205.3005)."}, "notes": ["The bands, and so the gap, were made self-consistent with spin–orbit coupling, with no atom moved.", "The crystal has an inversion, which with time reversal keeps every level twofold, so no band's spins are split.", "The remaining notes are on the crystal's structure and ground state.", "The gap in r²SCAN is typically 20 to 30% too narrow, by our tests."], "structure": {"cell": {"a": 5.972, "c": 5.306}, "sites": [["Rb", "2d", "1/3", "2/3", 0.2329], ["Rh", "1a", 0, 0, 0], ["Ag", "1b", 0, 0, 0.5], ["H", "6i", 0.133, 0.867, 0.8205]], "relaxed_in": "r²SCAN", "starting_structure": "a calculated one, made by putting other elements into a structure from the Materials Project or the Crystallography Open Database and relaxing it with the learned potential PET-OMat"}, "values": {"r²SCAN_gap_without_the_coupling_eV": 2.66, "r²SCAN_gap_with_the_coupling_eV": 2.64, "valence_top_at": "L", "conduction_bottom_at": "L", "valence_spin_splitting_meV": 0, "valence_spin_splitting_coefficient_α_eV_Å": 0, "conduction_spin_splitting_meV": 0, "conduction_spin_splitting_coefficient_α_eV_Å": 0}, "ground_state": {"method": "r²SCAN", "program": "dft", "energy_above_hull_meV_per_atom": 7, "magnetic_order": "none"}, "notes_on_the_results": {"notes": ["Without the coupling, neither edge is a threefold level that lies clear of the other bands, so no split-off energy is given."]}, "run_times": {"this_property": ["r²SCAN+SOC single point with band energies (10 atoms, 80 k-points, with a search for the band edges over many further k-points): 5 s on 16 vCPUs (AMD EPYC)."]}}